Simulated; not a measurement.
{"formula": "Cd", "space_group": "P6_3/mmc", "property": "sound speeds, the Debye temperature, and rough estimates of the thermal conductivity", "method": {"name": "Christoffel's equation for sound, starting from the crystal as relaxed in vdW-DF-cx", "program": "VASP 6.6.1", "run_in": "vdW-DF-cx", "by_quantity": ["Debye temperature, longitudinal speed of sound, transverse speed of sound: vdW-DF-cx, from the elastic constants"], "in_general": "The elastic constants, from strained cells in the ground state's own method, give the speeds and the Debye temperature. Cahill's model gives the conductivity of a glass, and Slack's formula a rough one for the crystal, with no scattering calculated and the anharmonicity guessed from Poisson's ratio. In our test on 51 measured crystals, with r²SCAN's elastic constants, Slack's was typically off by a factor of 2.6, either way. The ground state's own program gives the stresses. Our own scripts fit the elastic constants to them, and apply the published formulas."}, "values": {"longitudinal_sound_speed_of_a_polycrystal_in_km/s": 3.17, "shear_sound_speed_of_a_polycrystal_in_km/s": 1.68, "Debye_mean_of_the_sound_speeds_in_km/s": 1.82, "highest_sound_speed_in_any_direction_in_km/s": 3.8, "lowest_sound_speed_in_any_direction_in_km/s": 1.4, "acoustic_impedance_of_a_polycrystal_in_MRayl": 28.0, "Debye_temperature_from_the_elastic_constants_in_K": 196, "least_lattice_thermal_conductivity_at_300_K_by_Cahill's_model_in_W/(m_K)": 0.46, "lattice_thermal_conductivity_at_300_K_by_Slack's_formula_in_W/(m_K)": null}, "structure": {"cell": {"a": 2.95, "c": 5.613}, "sites": [["Cd", "2c", "1/3", "2/3", 0.25]], "relaxed_in": "vdW-DF-cx", "starting_structure": "a measured one from the Crystallography Open Database"}, "notes_on_the_results": {"notes": ["Sound, from the elastic constants by VASP's vdW-DF-cx: in a polycrystal 3.17 km/s lengthwise and 1.68 in shear, from a bulk modulus of 55.6 GPa, a shear modulus of 24.9 GPa and a density of 8.83 g/cm³. Its acoustic impedance is 28.0 MRayl.", "The three waves' speeds in km/s are 3.80, 2.08 and 1.40 along a; 2.48, 1.40 and 1.40 along c. Over all directions they range from 1.40 to 3.80.", "Debye temperature: 196 K, from a mean speed of 1.82 km/s, which is over the single crystal's directions and weights the slowest waves most.", "Cahill's model gives 0.46 W/(m K) at 300 K for the conductivity that its lattice would have as a glass, which is roughly the least that it could have.", "In vdW-DF-cx it is a metal, whose electrons carry and scatter heat, so Slack's estimate is left out."]}, "run_times": {"this_calculation": ["The learned potential PET-OMat, finite-difference Hessian to precondition DFT's relaxation, 4 runs (2 atoms): 1 to 10 s each on 4 vCPUs (AMD EPYC), summing to 20 s.", "VASP, vdW-DF-cx relaxation in a fixed cell for the elastic constants, 4 runs (2 atoms, 11,760 k-points): from 57 s (1 step) to 10 min (3 steps) on 16 vCPUs (AMD EPYC), summing to 20 min.", "Together these used 5.4 vCPU-hours."]}}